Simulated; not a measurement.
{"formula": "BaCaF", "space_group": "P4/nmm", "property": "band gap", "method": {"name": "HSE06, without phonons or spin–orbit coupling", "program": "dft", "known_error": "In our tests HSE06 left no gap in two magnets that are measured to have one of about 1 eV or more."}, "notes": ["The calculation keeps the crystal's symmetry, so it could miss a gap that needs orbitals or charges to order, or atoms to pair.", "The remaining notes are on the crystal's structure and ground state.", "Without a U, r²SCAN+rVV10 can turn an insulating oxide or halide with moments into a metal.", "r²SCAN+rVV10 can give a metal moments that are too large, or that the real one lacks, and can choose the wrong order."], "values": {"band_gap_eV": 0.0}, "structure": {"origin_choice": 2, "cell": {"a": 3.943, "c": 13.251}, "sites": [["Ba", "2c", 0.25, 0.25, 0.3574], ["Ca", "2c", 0.25, 0.25, 0.9049], ["F", "2a", 0.75, 0.25, 0]], "relaxed_in": "r²SCAN+rVV10", "starting_structure": "a calculated one from the Alexandria database"}, "ground_state": {"method": "r²SCAN+rVV10", "program": "dft", "energy_above_hull_meV_per_atom": 55, "band_gap_eV": 0.0, "magnetic_order": "antiferromagnetic"}, "run_times": {"this_property": ["HSE06 single point with band energies (12 atoms, 49 k-points, bands at 7 k-points, spin-polarised): 43 s on 16 vCPUs (AMD EPYC)."]}}